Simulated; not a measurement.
{"formula": "Ca2Zn2P3", "space_group": "C2/m", "property": "quasiparticle band gap", "method": {"name": "G₀W₀ from r²SCAN, without phonons or spin–orbit coupling, but for the values that name the coupling", "program": "dft", "known_error": "In our tests on 44 semiconductors without heavy atoms, none an oxide, G₀W₀ from r²SCAN missed the measured band gap by 0.15 eV on average, and was more often too wide."}, "notes": ["For the gap with spin–orbit coupling, each band edge is moved as the coupling moves it in r²SCAN.", "The DFT code gives the quasiparticle levels, and our own scripts extrapolate them in plane waves and k-points and interpolate them onto a denser mesh of k-points.", "Coordinates of k are in the reciprocal axes of the conventional cell."], "structure": {"cell": {"a": 15.193, "b": 4.037, "c": 11.211, "beta": 126.17}, "sites": [["Ca", "4i", 0.1105, 0, 0.4558], ["Ca", "4i", 0.2314, 0, 0.8328], ["Zn", "4i", 0.0904, 0, 0.1544], ["Zn", "4i", 0.4582, 0, 0.1863], ["P", "4i", 0.1159, 0, 0.9626], ["P", "4i", 0.3464, 0, 0.6977], ["P", "4i", 0.4259, 0, 0.3814]], "relaxed_in": "r²SCAN", "starting_structure": "a calculated one, made by putting other elements into a structure from the Materials Project or the Crystallography Open Database and relaxing it with the learned potential PET-OMat"}, "values": {"band_gap_eV": 1.2, "gap_type": "indirect, but nearly direct", "valence_top_at": "zone-boundary point k = (1, 0, 0)", "conduction_bottom_at": "zone-boundary point k = (1, 0, −0.5)", "least_direct_gap_eV": 1.24, "least_direct_gap_at": "near k = (0.62, 0, 0)", "numerical_error_eV": 0.05, "quasiparticle_weight_at_valence_top": 0.76, "quasiparticle_weight_at_conduction_bottom": 0.78, "gap_between_the_same_states_in_r²SCAN_eV": 0.62, "gap_between_the_same_states_with_bare_exchange_eV": 5.7, "band_gap_with_spin_orbit_eV": 1.18, "valence_top_with_spin_orbit_at": "near k = (0.67, 0, 0.08)", "least_direct_gap_with_spin_orbit_eV": 1.24}, "ground_state": {"method": "r²SCAN", "program": "dft", "energy_above_hull_meV_per_atom": 14, "band_gap_eV": 0.6, "magnetic_order": "none"}, "notes_on_the_results": {"notes": ["Other k-points, in another valley or along a flat band, lie so near an edge in energy that whether the gap is direct is too close to tell. Taken at face value, the valence band is 0.01 eV lower at the zone-boundary point k = (0, 0, 0.5) than at the zone-boundary point k = (1, 0, 0), and the conduction band is 0.02 eV higher at a point near k = (0.56, 0, 0) than at the zone-boundary point k = (1, 0, −0.5).", "On 48 k-points, with the screening and the empty bands cut off at 100 eV, G₀W₀'s gap is an unconverged 1.18 eV. Extrapolating the mesh, from 24 and 48 points, changes that by +0.01 eV. Extrapolating the basis, by runs with harder PAW files and cutoffs of up to 260 eV on a coarser mesh, and by a remainder that is fitted to higher cutoffs in small cells, changes it by +0.01 eV. The numerical error is about ±0.05 eV, mostly from the basis.", "Spin–orbit coupling changes r²SCAN's gap by under 0.02 eV."]}, "run_times": {"this_property": ["G₀W₀@r²SCAN quasiparticle energies with their ground state, 3 runs (14 atoms): from 29 s (24 k-points, 689 bands, 100 eV screening cutoff) to 55 s (4 k-points, 2,717 bands, 260 eV screening cutoff) on 16 vCPUs (Intel Xeon), summing to 2.2 min.", "G₀W₀@r²SCAN quasiparticle energies with their ground state, 3 runs (14 atoms, 4 k-points): from 17 s (689 bands, 100 eV screening cutoff) to 68 s (1,411 bands, 165 eV screening cutoff) on 4 vCPUs (Intel Xeon), summing to 2.0 min.", "r²SCAN single point with band energies, 2 runs (14 atoms, 80 k-points): 14 s (bands at 4 k-points) and 15 s (bands at 16 k-points) on 4 vCPUs (Intel Xeon).", "r²SCAN+SOC single point with band energies (14 atoms, 81 k-points, with a search for the band edges over many further k-points): 30 s on 16 vCPUs (Intel Xeon).", "Together these used 53 vCPU-minutes."]}}